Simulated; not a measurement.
{"formula": "RuO2", "space_group": "P4_2/mnm", "property": "dilute substitutional solute", "of": {"solute": "C", "on_the_site_of": "O"}, "method": {"name": "r²SCAN supercell, relaxed in a fixed cell and corrected for its strain", "program": "dft", "known_error": "In pure non-magnetic metals, plain r²SCAN missed 22 measured heats of solution by 0.13 eV on average and up to 0.5, 32 changes of volume by 0.6 Å³ and up to 3.8, with transition metals' the worst, and 18 bindings with a vacancy by 0.07 eV and up to 0.2, and all three heats at saturation were 0.3 to 0.7 eV too high; no compound was checked; no magnet was checked in this functional."}, "notes": ["One atom of C took the place of one of O in an antiferromagnetic supercell of 72 atoms that repeats every 9.3 Å, and the atoms were relaxed in the fixed cell.", "No site between the atoms was calculated. Each relaxation kept its starting symmetry, so a lower form with less would have been missed. Zero-point motion and the entropy of vibrations are left out.", "The remaining notes are on the crystal's structure and ground state.", "Without a U, r²SCAN can turn an insulating oxide or halide with moments into a metal.", "r²SCAN can give a metal moments that are too large, or that the real one lacks, and can choose the wrong order."], "caution": "The crystal's structure or ground state is in some doubt; see the notes after the results.", "structure": {"cell": {"a": 4.497, "c": 3.111}, "sites": [["Ru", "2a", 0, 0, 0], ["O", "4f", 0.3045, 0.3045, 0]], "relaxed_in": "r²SCAN", "starting_structure": "a measured one from the Crystallography Open Database"}, "values": {"replaces": "O", "heat_of_solution_from_its_element_eV": 2.42, "chemical_potential_of_the_replaced_atom_for_that_heat_from_its_element_eV": -1.79, "heat_of_solution_at_saturation_eV": 2.94, "change_of_volume_Å3_per_solute_atom": 0.5}, "ground_state": {"method": "r²SCAN", "program": "dft", "energy_above_hull_meV_per_atom": 0, "magnetic_order": "antiferromagnetic"}, "notes_on_the_results": {"notes": ["Its heat of solution on O is 2.42 eV, counted from graphite (space group P6_3/mmc). That is for the growth of the host that favours the solute most, with a chemical potential, counted from the element at 0 K, of −1.79 eV for O, in equilibrium with elemental Ru. At saturation the heat on O is 2.94 eV, with chemical potentials, counted from the elements at 0 K, of −0.51 eV for C and −1.79 eV for O, in equilibrium with elemental Ru and solid CO₂ from the Materials Project. The higher that is, the less dissolves there. The other elements' sites weren't calculated, and may be cheaper.", "Relaxing moves the nearest atoms: 3 Ru by 0.08 Å inwards on average. By the cell's stress and the host's bulk modulus, each atom of C would swell the crystal by 0.5 Å³, or 5% of a mean atom's volume. The C has next to no moment.", "The remaining notes are on the crystal's structure and ground state.", "The ground state leaves out spin–orbit coupling, which is strong on Ru, and can change or remove the moments, and with them the order and any gap."]}, "run_times": {"this_property": ["Choice of a supercell: 2 s on 16 vCPUs (AMD EPYC).", "r²SCAN single point, 3 runs (6 atoms, 2,520 k-points, spin-polarised): 39 to 65 s each on 16 vCPUs, summing to 2.5 min.", "r²SCAN single point (72 atoms, 210 k-points, spin-polarised): 8.2 min on 32 vCPUs (AMD EPYC).", "r²SCAN relaxation in a fixed cell, 2 runs (72 atoms, 3×3×3 k-mesh, spin-polarised): 3.0 min (5 steps) and 3.3 min (8 steps) on 16 vCPUs (AMD EPYC).", "Together these used 6.7 vCPU-hours.", "Its runs, timed or not, include those on the perfect crystal, but not any shared ones behind its elements' energies and its competing phases."]}}